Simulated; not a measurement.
{"formula": "ZnS", "space_group": "F-43m", "property": "a dopant's or impurity's charge states, levels and formation energy", "of": {"defect": "interstitial Ru"}, "series": ["Guests between the atoms in ZnS (F-43m)", "Ru between the atoms in different crystals"], "results": {"r²SCAN": {"method": {"name": "r²SCAN supercell at one k-point, searched from several starting structures in PBEsol, corrected for its size, and set against HSE06's band edges, with the energies of the states that are stable or nearly so from a larger supercell of 128 atoms", "program": "VASP 6.6.1 for the supercells and the alignment of the band edges, and our DFT code for the host's permittivities, gap in HSE06 and competing phases, with our own scripts for the search, the relaxations and the size correction", "known_error": "As it's run here, against 10 measured levels of interstitials (all in Si or Ge), this method was 0.08 eV off on average, or 7% of the gap (18% at worst), where guessing mid-gap is 27% off. Any that it didn't find in the gap (2) count as at its edge. That passed our mark. As it's run here, against 33 measured levels of 4d and 5d metals on a site (21 in Si or Ge), this method was 0.18 eV off on average, or 14% of the gap (35% at worst), and mostly too high, where guessing mid-gap is 26% off. Any that it didn't find in the gap (5) count as at its edge. That passed our mark. The tests of the method as it's run here weren't blind: the calculation, and our rules for which values count, were refined after results on those cases had been seen, though nothing was fitted to them. Formation energies were checked only for 8 interstitial 3d metals in Si, and were 0.43 eV (16%) from measured ones on average, and mostly too low.", "formation_energies": "They are VASP's, all lowered by 0.08 eV, which is our DFT code's difference from it on single points at a charge of +1, each with its own elements. That is because VASP's PAW files here are lighter."}, "values": {"host_band_gap_in_HSE06_eV": 3.38, "stable_charges": [2, 1, 0, -1, -2], "transition_levels": [{"charges": "+2/+1", "above_valence_band_eV": 1.32, "below_conduction_band_eV": 2.06}, {"charges": "+1/0", "above_valence_band_eV": 2.09, "below_conduction_band_eV": 1.29}, {"charges": "0/-1", "above_valence_band_eV": 3.12, "below_conduction_band_eV": 0.25}, {"charges": "-1/-2", "above_valence_band_eV": 3.32, "below_conduction_band_eV": 0.06}], "formation_energy_with_fermi_level_at_valence_band_top_eV": {"+3": 1.26, "+2": 0.76, "+1": 2.08, "0": 4.17, "-1": 7.29, "-2": 10.61}, "formation_energy_with_fermi_level_in_mid_gap_eV": 3.77, "growth_for_these_energies": {"favours_the_defect": "most", "chemical_potentials_from_elements_at_0_K_eV": {"Ru": 0.0}, "in_equilibrium_with": ["elemental Ru"]}, "unpaired_electrons": {"+2": 0, "+1": 1, "0": 2, "-1": 1, "-2": 0}, "capture_of_a_carrier": {"charge_before": 2, "captures": "electron", "zero_phonon_line_eV": 2.06, "relaxation_energy_eV": 0.54, "mean_phonon_energy_meV": 27, "huang_rhys_factor": 20.1, "classical_barrier_to_nonradiative_capture_eV": 1.08, "emission_peak_if_radiative_eV": 1.52, "emission_width_at_300_K_eV": 0.41}}, "bader_charges": {"method": "Bader's partition of r²SCAN's density in our DFT code, on VASP's structures and spins, in units of e. They are usually much smaller than formal charges.", "by_the_cell's_charge": {"+2": {"guest": 0.54, "nearest_neighbours": [{"element": "Zn", "count": 4, "mean_charge": 0.97, "in_the_perfect_crystal": 0.97}, {"element": "S", "count": 6, "mean_charge": -0.91, "in_the_perfect_crystal": -0.97}]}, "+1": {"guest": 0.35, "nearest_neighbours": [{"element": "Zn", "count": 4, "mean_charge": 0.95, "in_the_perfect_crystal": 0.97}, {"element": "S", "count": 6, "mean_charge": -0.94, "in_the_perfect_crystal": -0.97}]}, "0": {"guest": 0.15, "nearest_neighbours": [{"element": "Zn", "count": 4, "mean_charge": 0.92, "in_the_perfect_crystal": 0.97}, {"element": "S", "count": 6, "mean_charge": -0.97, "in_the_perfect_crystal": -0.97}]}, "−1": {"guest": -0.12, "nearest_neighbours": [{"element": "Zn", "count": 4, "mean_charge": 0.85, "in_the_perfect_crystal": 0.97}, {"element": "S", "count": 3, "mean_charge": -0.96, "in_the_perfect_crystal": -0.97}]}, "−2": {"guest": -0.3, "nearest_neighbours": [{"element": "Zn", "count": 4, "mean_charge": 0.8, "in_the_perfect_crystal": 0.97}, {"element": "S", "count": 3, "mean_charge": -0.99, "in_the_perfect_crystal": -0.97}]}}}, "second_code": {"method": "Our DFT code repeated the stable states in r²SCAN as single points on VASP's structures and spins, with its own PAW files and its own energies of the elements. It then searched each for a lower electronic state, with the spin free and the atoms held. The structures, the band edges, any change in a larger supercell and any hydrogen-like estimate are taken from the first calculation, so those aren't checked.", "levels_above_valence_band": {"(+2/+1)": {"VASP_eV": 1.32, "dft_eV": 1.3, "difference_as_percent_of_the_gap": -0.7}, "(+1/0)": {"VASP_eV": 2.09, "dft_eV": 2.05, "difference_as_percent_of_the_gap": -1.2}, "(0/−1)": {"VASP_eV": 3.12, "dft_eV": 3.18, "difference_as_percent_of_the_gap": 1.7}, "(−1/−2)": {"VASP_eV": 3.32, "dft_eV": 3.31, "difference_as_percent_of_the_gap": -0.1}}, "formation_energy_from_the_elements_in_mid_gap": {"VASP_eV": 3.85, "dft_eV": 3.77, "difference_as_percent": -2.2}, "search_by_charge": {"+2": "It found no state more than 0.05 eV lower.", "+1": "It found no state more than 0.05 eV lower.", "0": "It found no state more than 0.05 eV lower.", "−1": "It found no state more than 0.05 eV lower.", "−2": "It found no state more than 0.05 eV lower."}}, "g0w0": {"method": "Our DFT code ran G₀W₀ from r²SCAN, without spin–orbit coupling, on the host's own cell, with a k-mesh of 4×4×4, and on the defect's closed shells, with the supercell's 54 sites and one k-point. A closed shell's quasiparticle gives the level with the atoms held, and our own code corrects that for the cell's size, taking its charge as a point. VASP's energy of the relaxation that follows is added where an electron leaves, and subtracted where one arrives. A level that takes several electrons at once is the mean of its steps. These levels weren't converged in the cell's size or checked against measurements, and a d or f level can depend strongly on the functional from which G₀W₀ starts.", "host's_gap_eV": 3.76, "levels": {"(+2/+1)": {"r²SCAN's_level_as_percent_of_HSE06's_gap": 39, "G₀W₀'s_level_above_its_valence_band_eV": 1.59, "as_percent_of_its_gap": 42, "steps": [{"from_charge": 2, "to_charge": 1, "G₀W₀'s_level_with_the_atoms_held_eV": 2.04, "r²SCAN's_relaxation_energy_eV": 0.54, "change_in_a_larger_supercell_eV": 0.09}]}, "(−1/−2)": {"r²SCAN's_level_as_percent_of_HSE06's_gap": 98, "G₀W₀'s_level_above_its_valence_band_eV": 3.71, "as_percent_of_its_gap": 98, "steps": [{"from_charge": -2, "to_charge": -1, "G₀W₀'s_level_with_the_atoms_held_eV": 3.41, "r²SCAN's_relaxation_energy_eV": 0.29, "change_in_a_larger_supercell_eV": 0.01}]}}}}, "HSE06": {"method": {"name": "HSE06 supercell at one k-point, with the atoms relaxed from where r²SCAN left them after a search in PBEsol, and corrected for its size, with r²SCAN's changes of energy in a larger supercell of 128 atoms", "program": "Our DFT code, after the semilocal runs in VASP 6.6.1, with our own scripts for the search, the relaxations and the size correction", "known_error": "As it's run here, against 9 measured levels of interstitials (all in Si or Ge), this method was 0.13 eV off on average, or 12% of the gap (28% at worst), where guessing mid-gap is 26% off. Any that it didn't find in the gap (2) count as at its edge. That missed our pass mark, since it lacked over a fifth of the levels. It gave no value for 1 more. As it's run here, against 33 measured levels of 4d and 5d metals on a site (21 in Si or Ge), this method was 0.12 eV off on average, or 10% of the gap (32% at worst), and mostly too high, where guessing mid-gap is 26% off. Any that it didn't find in the gap (6) count as at its edge. That passed our mark. The tests of the method as it's run here weren't blind: the calculation, and our rules for which values count, were refined after results on those cases had been seen, though nothing was fitted to them."}, "values": {"host_band_gap_eV": 3.38, "stable_charges": [2, 1, 0, -1], "transition_levels": [{"charges": "+2/+1", "above_valence_band_eV": 1.3, "below_conduction_band_eV": 2.08}, {"charges": "+1/0", "above_valence_band_eV": 2.19, "below_conduction_band_eV": 1.19}, {"charges": "0/-1", "above_valence_band_eV": 3.34, "below_conduction_band_eV": 0.04}], "capture_of_a_carrier": {"charge_before": 2, "captures": "electron", "zero_phonon_line_eV": 2.08, "relaxation_energy_eV": 0.6, "mean_phonon_energy_meV": 29, "huang_rhys_factor": 20.4, "classical_barrier_to_nonradiative_capture_eV": 0.92, "emission_peak_if_radiative_eV": 1.48, "emission_width_at_300_K_eV": 0.43}}}, "DD-RSH-CAM": {"method": {"name": "DD-RSH-CAM supercell at one k-point, with the atoms relaxed from where r²SCAN left them after a search in PBEsol, and corrected for its size, with r²SCAN's changes of energy in a larger supercell of 128 atoms", "program": "Our DFT code, after the semilocal runs in VASP 6.6.1, with our own scripts for the search, the relaxations and the size correction", "known_error": "As it's run here, against 9 measured levels of interstitials (all in Si or Ge), this method was 0.23 eV off on average, or 20% of the gap (54% at worst), and mostly too high, where guessing mid-gap is 26% off. Any that it didn't find in the gap (2) count as at its edge. That missed our pass mark, since it lacked over a fifth of the levels. It gave no value for 1 more. As it's run here, against 31 measured levels of 4d and 5d metals on a site (21 in Si or Ge), this method was 0.17 eV off on average, or 13% of the gap (32% at worst), and mostly too high, where guessing mid-gap is 25% off. Any that it didn't find in the gap (6) count as at its edge. That passed our mark. It gave no value for 2 more. The tests of the method as it's run here weren't blind: the calculation, and our rules for which values count, were refined after results on those cases had been seen, though nothing was fitted to them."}, "values": {"host_band_gap_eV": 4.09, "stable_charges": [2, 1, 0], "transition_levels": [{"charges": "+2/+1", "above_valence_band_eV": 1.68, "below_conduction_band_eV": 2.41}, {"charges": "+1/0", "above_valence_band_eV": 2.6, "below_conduction_band_eV": 1.49}], "capture_of_a_carrier": {"charge_before": 2, "captures": "electron", "zero_phonon_line_eV": 2.41, "relaxation_energy_eV": 0.64, "mean_phonon_energy_meV": 30, "huang_rhys_factor": 21.0, "classical_barrier_to_nonradiative_capture_eV": 1.23, "emission_peak_if_radiative_eV": 1.77, "emission_width_at_300_K_eV": 0.45}}}}, "agreement": "The functionals r²SCAN, HSE06 and DD-RSH-CAM agree that this defect can turn positive (a donor level), but not on whether it can also turn negative (an acceptor level): in r²SCAN it is stable at a charge of +2, +1, 0, −1 and −2; in HSE06 at +2, +1, 0 and −1; in DD-RSH-CAM at +2, +1 and 0. A level counts here however deep it is, and needn't dope the crystal. Of the levels that can be compared, (0/−1) differs most: r²SCAN and HSE06 put it 92% and 99% of the way up their gaps, and differ by 7% of the gap. These results aren't independent: the hybrids start from r²SCAN's structures and spins, or from each other's, and try no other charge, and r²SCAN takes HSE06's band edges.", "formation_energy_from_the_elements_in_mid_gap": {"about": "The guest comes from its element at 0 K, and any atom that it replaces returns to its own, so no compound limits their chemical potentials. The Fermi level is in the middle of HSE06's gap, and each method has its own lowest charge there. The elements have r²SCAN's structures and magnetic orders in each method, but for weak moments and moves worth under 0.05 eV, and any change that r²SCAN found in a larger supercell is added in each. Unless it's noted otherwise, the r²SCAN and rev-vdW-DF2 values are VASP's, shifted by our DFT code's difference from it on single points in r²SCAN. The HSE06 value comes from the same code and supercells as its levels, with no dispersion forces. The rev-vdW-DF2 value comes from single points in VASP on r²SCAN's structures and spins, at each charge within 0.5 eV of the lowest in r²SCAN. HSE06's and rev-vdW-DF2's formation energies haven't been checked against measurements. HSE06's value rests on elemental Ru, and a hybrid is poorly suited to a metal with partly filled d bands.", "r²SCAN": {"program": "VASP, shifted towards our DFT code", "charge": 1, "energy_eV": 3.77}, "HSE06": {"program": "our DFT code", "charge": 1, "energy_eV": 3.3, "by_charge_with_fermi_level_at_valence_band_top_eV": {"+2": 0.31, "+1": 1.61, "0": 3.79, "−1": 7.13}}, "rev-vdW-DF2": {"program": "VASP, shifted towards our DFT code", "charge": 1, "energy_eV": 4.03}, "agreement": {"on_the_sign": "they agree", "spread_eV": 0.73, "spread_as_percent_of_the_mean_size": 20}}, "explaining_quantities": {"about": "These are for the first supercell, and the charges that came out stable, except those whose energy is only an estimate. Each functional relaxes from the last one's structure, and stops once it's predicted to gain under 8 meV more (16 in r²SCAN, after its first step), so distances may be a few hundredths of an Å off its own minimum, or still the last one's. One k-point can split bonds that should be equal, by as much as 6% for a soft centre in a narrow gap, and so a splitting of that size doesn't show a real distortion. A guest's move off its site may be false too. Orbitals are Kohn–Sham ones at the supercell's one k-point, which misses the band edges, and count from that functional's own valence-band top with no correction for the cell's charge, so they aren't transition levels. The nearest atoms needn't all be bonded.", "host_band_edges_on_r²SCAN's_structure_with_the_mean_potentials_aligned": {"r²SCAN": {"valence_band_top_eV": 0.0, "conduction_band_bottom_eV": 2.7}, "HSE06": {"valence_band_top_eV": -0.45, "conduction_band_bottom_eV": 2.92}}, "host_static_permittivity_in_r²SCAN_principal_values": [8.5, 8.5, 8.5], "r²SCAN": {"moments_and_shares": "within VASP's atomic spheres", "by_charge": {"+2": {"nearest_atoms_Å": {"Zn": [2.6, 2.6, 2.61, 2.61], "S": [2.6, 2.61, 2.61, 2.61, 2.61, 2.61]}, "largest_move_of_a_host_atom_Å": 0.28, "the_cell's_moment_μB": 0, "highest_filled_orbital": {"eV": -0.05, "percent_on_the_guest": 60}, "lowest_empty_orbital": {"eV": 1.66, "percent_on_the_guest": 69}}, "+1": {"nearest_atoms_Å": {"Zn": [2.54, 2.55, 2.56, 2.56], "S": [2.57, 2.57, 2.58, 2.58, 2.9, 2.9]}, "largest_move_of_a_host_atom_Å": 0.29, "the_cell's_moment_μB": 1, "moment_on_the_guest_μB": 0.84, "highest_filled_orbital": {"eV": 0.98, "percent_on_the_guest": 68}, "lowest_empty_orbital": {"eV": 2.06, "percent_on_the_guest": 69}}, "0": {"nearest_atoms_Å": {"Zn": [2.49, 2.49, 2.51, 2.51], "S": [2.73, 2.74, 2.74, 2.74, 2.75, 2.77]}, "largest_move_of_a_host_atom_Å": 0.17, "the_cell's_moment_μB": 2, "moment_on_the_guest_μB": 1.69, "highest_filled_orbital": {"eV": 1.68, "percent_on_the_guest": 73}, "lowest_empty_orbital": {"eV": 3.57, "percent_on_the_guest": 15}}, "-1": {"nearest_atoms_Å": {"S": [2.31, 2.32, 2.65], "Zn": [2.36, 2.52, 2.64, 2.64]}, "largest_move_of_a_host_atom_Å": 1.4, "the_cell's_moment_μB": 1, "moment_on_the_guest_μB": 0.8, "highest_filled_orbital": {"eV": 1.64, "percent_on_the_guest": 78}, "lowest_empty_orbital": {"eV": 2.38, "percent_on_the_guest": 74}}, "-2": {"nearest_atoms_Å": {"S": [2.34, 2.34, 2.73], "Zn": [2.34, 2.48, 2.56, 2.57]}, "largest_move_of_a_host_atom_Å": 1.49, "the_cell's_moment_μB": 0, "highest_filled_orbital": {"eV": 2.21, "percent_on_the_guest": 74}, "lowest_empty_orbital": {"eV": 3.71, "percent_on_the_guest": 2}}}}, "HSE06": {"moments_and_shares": "Hirshfeld's and Voronoi's, in our DFT code", "by_charge": {"+2": {"nearest_atoms_Å": {"S": [2.57, 2.58, 2.58, 2.58, 2.58, 2.58], "Zn": [2.61, 2.61, 2.62, 2.62]}, "largest_move_of_a_host_atom_Å": 0.29, "the_cell's_moment_μB": 0, "highest_filled_orbital": {"eV": -0.21, "percent_on_the_guest": 13}, "lowest_empty_orbital": {"eV": 2.64, "percent_on_the_guest": 53}}, "+1": {"nearest_atoms_Å": {"Zn": [2.55, 2.55, 2.56, 2.57], "S": [2.55, 2.55, 2.55, 2.56, 2.86, 2.87]}, "largest_move_of_a_host_atom_Å": 0.28, "the_cell's_moment_μB": 1, "moment_on_the_guest_μB": 0.79, "highest_filled_orbital": {"eV": 0.91, "percent_on_the_guest": 50}, "lowest_empty_orbital": {"eV": 3.16, "percent_on_the_guest": 53}}, "0": {"nearest_atoms_Å": {"Zn": [2.49, 2.5, 2.51, 2.51], "S": [2.7, 2.72, 2.72, 2.72, 2.72, 2.74]}, "largest_move_of_a_host_atom_Å": 0.17, "the_cell's_moment_μB": 2, "moment_on_the_guest_μB": 1.61, "highest_filled_orbital": {"eV": 1.66, "percent_on_the_guest": 56}, "lowest_empty_orbital": {"eV": 4.3, "percent_on_the_guest": 2}}, "-1": {"nearest_atoms_Å": {"S": [2.29, 2.3, 2.62], "Zn": [2.37, 2.53, 2.64, 2.64]}, "largest_move_of_a_host_atom_Å": 1.41, "the_cell's_moment_μB": 1, "moment_on_the_guest_μB": 0.77, "highest_filled_orbital": {"eV": 1.62, "percent_on_the_guest": 54}, "lowest_empty_orbital": {"eV": 3.44, "percent_on_the_guest": 51}}}}, "DD-RSH-CAM": {"moments_and_shares": "Hirshfeld's and Voronoi's, in our DFT code", "by_charge": {"+2": {"nearest_atoms_Å": {"S": [2.56, 2.57, 2.57, 2.57, 2.57, 2.57], "Zn": [2.62, 2.62, 2.63, 2.63]}, "largest_move_of_a_host_atom_Å": 0.3, "the_cell's_moment_μB": 0, "highest_filled_orbital": {"eV": -0.24, "percent_on_the_guest": 1}, "lowest_empty_orbital": {"eV": 3.59, "percent_on_the_guest": 53}}, "+1": {"nearest_atoms_Å": {"S": [2.55, 2.55, 2.55, 2.55, 2.86, 2.86], "Zn": [2.55, 2.56, 2.56, 2.57]}, "largest_move_of_a_host_atom_Å": 0.28, "the_cell's_moment_μB": 1, "moment_on_the_guest_μB": 0.83, "highest_filled_orbital": {"eV": 0.79, "percent_on_the_guest": 46}, "lowest_empty_orbital": {"eV": 4.12, "percent_on_the_guest": 52}}, "0": {"nearest_atoms_Å": {"Zn": [2.49, 2.49, 2.5, 2.5], "S": [2.7, 2.71, 2.71, 2.71, 2.71, 2.73]}, "largest_move_of_a_host_atom_Å": 0.17, "the_cell's_moment_μB": 2, "moment_on_the_guest_μB": 1.67, "highest_filled_orbital": {"eV": 1.51, "percent_on_the_guest": 51}, "lowest_empty_orbital": {"eV": 5.06, "percent_on_the_guest": 2}}}}}, "structure": {"host": {"relaxed_in": "r²SCAN", "relaxed_by": "our DFT code", "cell": {"a": 5.39}, "sites": [["Zn", "4a", 0, 0, 0], ["S", "4c", 0.25, 0.25, 0.25]], "starting_structure": "a measured one from the Crystallography Open Database"}, "defect_in_r²SCAN": {"supercell_vectors_Å": [[-8.085, 0.0, 8.085], [0.0, 8.085, 8.085], [-8.085, 8.085, 0.0]], "the_16_nearest_atoms_from_the_guest_by_charge_Å": {"+2": [["Zn", -1.49, 1.51, -1.49], ["Zn", 1.5, 1.51, 1.5], ["S", 0.0, -2.6, 0.0], ["S", -2.61, 0.0, 0.01], ["S", 0.02, 0.0, -2.61], ["S", 0.01, 2.61, 0.01], ["S", 2.61, 0.0, -0.02], ["S", -0.02, 0.0, 2.61], ["Zn", -1.52, -1.5, 1.51], ["Zn", 1.51, -1.5, -1.52], ["Zn", -1.37, -4.02, -1.37], ["Zn", -4.03, -1.36, -1.37], ["Zn", -1.37, -1.36, -4.03], ["Zn", 1.37, -4.03, 1.37], ["Zn", 4.04, -1.36, 1.37], ["Zn", 1.37, -1.36, 4.04]], "+1": [["Zn", -1.39, 1.41, -1.6], ["Zn", 1.39, 1.4, 1.6], ["Zn", -1.41, -1.4, 1.62], ["Zn", 1.41, -1.4, -1.62], ["S", -2.57, -0.01, 0.02], ["S", 2.57, -0.02, -0.01], ["S", 0.0, 2.58, 0.01], ["S", 0.0, -2.58, 0.01], ["S", 0.0, -0.01, -2.9], ["S", 0.01, -0.01, 2.9], ["Zn", -3.97, -1.37, -1.32], ["Zn", -1.36, -3.98, -1.33], ["Zn", 3.97, 1.36, -1.34], ["Zn", 3.98, -1.37, 1.33], ["Zn", 1.38, 3.98, -1.33], ["Zn", 1.37, -3.98, 1.34]], "0": [["Zn", 1.44, 1.44, 1.44], ["Zn", -1.45, 1.43, -1.44], ["Zn", -1.45, -1.46, 1.44], ["Zn", 1.44, -1.46, -1.45], ["S", 0.0, 2.73, 0.0], ["S", 2.74, -0.02, 0.0], ["S", 0.0, -0.02, 2.74], ["S", 0.0, -0.02, -2.74], ["S", -2.75, -0.02, 0.0], ["S", 0.0, -2.77, 0.0], ["Zn", -1.35, 4.03, 1.35], ["Zn", 1.35, 4.03, -1.36], ["Zn", -1.36, 1.34, 4.04], ["Zn", 4.05, 1.33, -1.36], ["Zn", -4.05, 1.34, 1.35], ["Zn", 1.35, 1.33, -4.05]], "-1": [["S", 1.24, -0.5, 1.89], ["S", -1.89, -0.5, -1.25], ["Zn", -0.47, -2.27, 0.45], ["Zn", 1.52, -1.32, -1.52], ["Zn", 2.51, 0.75, 0.27], ["Zn", -0.26, 0.75, -2.51], ["S", 1.06, 2.18, -1.06], ["S", -1.66, 2.05, 1.66], ["Zn", -3.05, 0.69, 0.33], ["Zn", -0.33, 0.7, 3.05], ["Zn", -0.31, 3.44, 0.31], ["S", 0.95, -3.51, -0.95], ["S", 3.77, -0.67, -1.05], ["S", 1.05, -0.68, -3.77], ["S", -1.77, -3.49, 1.77], ["Zn", 2.45, -2.05, 3.02]], "-2": [["S", -1.9, -0.48, -1.28], ["S", 1.26, -0.5, 1.9], ["Zn", -0.47, -2.24, 0.48], ["Zn", 1.48, -1.33, -1.48], ["Zn", 2.44, 0.74, 0.22], ["Zn", -0.2, 0.74, -2.45], ["S", 1.12, 2.23, -1.12], ["S", -1.64, 2.01, 1.65], ["Zn", -3.01, 0.65, 0.31], ["Zn", -0.31, 0.65, 3.03], ["Zn", -0.29, 3.37, 0.29], ["S", 0.95, -3.55, -0.94], ["S", 3.77, -0.7, -1.07], ["S", 1.08, -0.71, -3.78], ["S", -1.75, -3.55, 1.76], ["Zn", -2.95, -2.09, -2.41]]}}}, "notes": {"on all the methods": ["Charges from +4 to −2 were calculated, in a supercell of 54 atoms whose images lie 11.4 Å apart. There, at one mean-value k-point, away from Γ, VASP relaxed 190 defect structures with PBEsol, and then, with r²SCAN, the best at each charge that the defect held. A relaxation stops, often at its first step in the second functional, once it is predicted to gain under 4 meV more in the first or 8 meV in the second (16 after its first step), and that gain is counted. One that runs out of steps may have up to 50 meV left. The size correction (after Kumagai and Oba) uses a static permittivity of 8.5. Of the structures in PBEsol, 144 began from random places, at charges of +3, +2, +1, 0, −1 and −2. An earlier best structure at each such charge was also relaxed further in PBEsol, towards a tolerance of 0.2 meV. Where PBEsol left other forms near the best there, the lowest few were relaxed in r²SCAN too. Last, nine in PBEsol began from the best structure of a nearby charge. That stage found no clearly lower state that is counted.", "Only its likeliest places and some random ones were calculated, so a lower one may have been missed.", "A guest that takes a host atom's site, and leaves that atom between the others, can count as this defect too, but the search often misses such forms. The values aren't compared with those of the two as separate defects, which may cost less.", "Only the nearest neighbours are listed, so longer bonds may be left out.", "Every value leaves out spin–orbit coupling, which in r²SCAN narrows the host's gap by 0.02 eV (1%).", "The host was relaxed with its symmetry kept. On a coarser k-mesh that both codes took, VASP's gap with the supercell's PAW files differs from our DFT code's in HSE06 by −0.023 eV (−0.7%), and in DD-RSH-CAM by −0.018 eV (−0.4%).", "DD-RSH-CAM's share of exact exchange comes from the electronic permittivity in r²SCAN, and wasn't made self-consistent. Fitted to the screening in the random-phase approximation on r²SCAN's bands, its inverse range is 1.30 Å⁻¹.", "The search can still miss a lower structure. In 91 settled defects of a random sample, twelve further random starting structures at each charge that they held lowered the least energy at some Fermi level by over 0.1 eV in 11, in r²SCAN's first supercell. The median of those falls was 0.4 eV (17% of the gap), and the largest 1.9 eV. Counting unstable charges too, 27 of 424 states fell by over 0.1 eV. This record's search had one more round than was tested there, and how often that still misses a structure wasn't measured.", "To scale any error here, 0.1 eV is 3% of this crystal's gap in HSE06. The tests and other runs of ours that the methods' notes cite mostly used earlier builds of the programs."], "on r²SCAN": ["Aligned by the mean electrostatic potential, HSE06's valence-band top lies 0.45 eV below r²SCAN's, and its conduction-band bottom 0.22 eV above r²SCAN's, whose gap is 2.70 eV with the supercell's settings. Unless it is said below, a deep level stays put while those edges move, so its depth changes by that edge's shift.", "With r²SCAN, VASP also relaxed the states that are stable or nearly so in a larger supercell, of 128 atoms whose images lie 15.2 Å apart, and corrected them likewise. That changed their energies by −0.07 eV at +2, +0.02 eV at +1, −0.02 eV at 0, +0.05 eV at −1 and +0.05 eV at −2. The results include those changes, while the structures and the relaxation that follows a capture are the first cell's. Any other charge takes the change of the nearest one that was repeated. Counting from the valence-band top, the first cell alone gave (+2/+1) at 1.23 eV; (+1/0) at 2.12 eV; (0/−1) at 3.06 eV; (−1/−2) at 3.31 eV.", "At a charge of +2, it has 4 Zn at 2.60 Å and 6 S at 2.61 Å. At a charge of +1, with one unpaired electron and 83% of the atoms' spin on one Ru, it has 4 Zn at 2.55 Å and 6 S at 2.57 to 2.90 Å. At a charge of 0, with two unpaired electrons and 87% of the atoms' spin on one Ru, it has 4 Zn at 2.50 Å and 6 S at 2.73 to 2.77 Å. At a charge of −1, with one unpaired electron and 81% of the atoms' spin on one Ru, it has 3 S at 2.31 to 2.65 Å and 4 Zn at 2.36 to 2.64 Å, and one Zn atom has moved 1.4 Å towards it. At a charge of −2, it has 4 Zn at 2.34 to 2.57 Å and 3 S at 2.34 to 2.73 Å, and one Zn atom has moved 1.5 Å towards it.", "At a charge of +2 the defect can capture an electron from the conduction-band bottom, which frees 2.06 eV. The atoms then move, by 4.9 amu^½ Å in mass-weighted distance, and give 0.54 eV to phonons, so the emission peaks at 1.52 eV. Of that relaxation, 0.12 eV is the correction for the cell's size, mostly for the ions' polarisation beyond it. The motion and its forces are only those within the cell. By the forces that set off that motion, the phonons' mean energy is 27 meV, and so the Huang–Rhys factor is 20. That makes the band 0.28 eV wide at half its height in the cold, and 0.41 eV at 300 K. The two states' parabolas cross 1.1 eV up, which is the classical barrier to capture without light. Any error in HSE06's gap passes into these energies. Stiff modes rule the phonons' mean energy, so the Huang–Rhys factor is a lower bound. This isn't the light of a transition within Ru's own d or f shells, which wasn't calculated. In our tests of an earlier version of this method in GaN, emission peaks were 0.15 to 0.9 eV too low, or 4 to 26% of its gap.", "Where Ru has a partly filled d or f shell, its levels are less sure, since r²SCAN misplaces such a shell. That near the conduction-band bottom, and at so high a charge, (−1/−2) may not lie in the gap at all, given the error of the correction for the cell's size.", "With the Fermi level at the valence-band top, the formation energy is 2.43 eV at a charge of +4. By these runs that charge is never stable, and in a larger cell the defect may not keep it.", "The size correction reaches 2.4 eV in the first supercell, so the energy at a charge of +3 is less sure. The level (−1/−2) lies inside r²SCAN's own conduction band, and would leave the gap if it moved with that edge to HSE06's. The charge −1 is stable by only 0.10 eV, which is within this method's error, so it may not be stable at all. HSE06 often makes so wide a gap too narrow, by a few tenths of an eV or, in the widest, by over 2 eV, so levels may lie further from one edge or both than is given, and one just inside the true gap may be missed. The edges' error also passes into the formation energies of charged states, and of those with a shallow or localised carrier.", "The chemical potentials rest on energies at 0 K in r²SCAN, by our DFT code, of the elements, the host and any competing phases, each relaxed within its symmetry and searched for lower magnetic states in small cells. Those phases were picked from lists of known and predicted crystals by earlier calculations and learned potentials' estimates, so one may have been missed. Unmeasured cells that seem to be only the host with a little of the guest weren't counted."], "on HSE06": ["Our DFT code then relaxed the perfect cell and eight of the defect's structures in HSE06, on the same lattice. The perfect cell's atoms hardly moved. The valence-band top is the perfect cell's highest level, moved by HSE06's step from its k-point to the true top, and the gap of 3.4 eV is HSE06's by our DFT code.", "At each structure's end our DFT code searched for a lower electronic state, with the net spin free. The atoms were held in that search, so it can miss a state that is lower only once they have moved. For the states that count it found none more than 0.03 eV lower.", "With r²SCAN, VASP also relaxed the states that are stable or nearly so in a larger supercell, of 128 atoms whose images lie 15.2 Å apart, and corrected them likewise. That changed their energies by −0.07 eV at +2, +0.02 eV at +1, −0.02 eV at 0, +0.05 eV at −1 and +0.05 eV at −2. HSE06 wasn't run in that cell, and its energies at those charges are given the same changes. Any other charge takes the change of the nearest one that was repeated.", "As the Fermi level rises through the gap, the defect's charge goes from +2 to +1, then 0, then −1. (+2/+1) lies 1.30 eV above the valence-band top and 2.08 eV below the conduction-band bottom. (+1/0) lies 2.19 eV above the valence-band top and 1.19 eV below the conduction-band bottom. (0/−1) lies 3.34 eV above the valence-band top and 0.04 eV below the conduction-band bottom.", "Counting from the valence-band top, the study from r²SCAN's energies, in the same gap, has (+2/+1) at 1.32 eV; (+1/0) at 2.09 eV; (0/−1) at 3.12 eV; (−1/−2) at 3.32 eV.", "At a charge of +2, it has 6 S at 2.58 Å and 4 Zn at 2.61 Å. At a charge of +1, with one unpaired electron and 77% of the atoms' spin on one Ru, it has 4 Zn at 2.56 Å and 6 S at 2.55 to 2.87 Å. At a charge of 0, with two unpaired electrons and 80% of the atoms' spin on one Ru, it has 4 Zn at 2.50 Å and 6 S at 2.70 to 2.74 Å. At a charge of −1, with one unpaired electron and 69% of the atoms' spin on one Ru, it has 3 S at 2.29 to 2.62 Å and 4 Zn at 2.37 to 2.64 Å, and one Zn atom has moved 1.4 Å towards it.", "The defect's own relaxation in HSE06 gained 0.05 eV at +4, 0.05 eV at +3, 0.03 eV at +2, 0.02 eV at +1, 0.02 eV at 0, 0.02 eV at −1 and 0.01 eV at −2.", "At a charge of +2 the defect can capture an electron from the conduction-band bottom, which frees 2.08 eV. The atoms then move, by 4.8 amu^½ Å in mass-weighted distance, and give 0.60 eV to phonons, so the emission peaks at 1.48 eV. Of that relaxation, 0.12 eV is the correction for the cell's size, mostly for the ions' polarisation beyond it. The motion and its forces are only those within the cell. By the forces that set off that motion, the phonons' mean energy is 29 meV, and so the Huang–Rhys factor is 20. That makes the band 0.31 eV wide at half its height in the cold, and 0.43 eV at 300 K. The two states' parabolas cross 0.92 eV up, which is the classical barrier to capture without light. Any error in HSE06's gap passes into these energies. Stiff modes rule the phonons' mean energy, so the Huang–Rhys factor is a lower bound. This isn't the light of a transition within Ru's own d or f shells, which wasn't calculated. This hybrid's light, as it's calculated here, wasn't checked against measurement.", "Where Ru has a partly filled d or f shell, its levels are less sure, since its starting structures and spins come from semilocal functionals, and a hybrid too can misplace such a shell.", "The level (0/−1) lies so near the conduction-band bottom that the charge −1 may not be stable. HSE06 often makes so wide a gap too narrow, by a few tenths of an eV or, in the widest, by over 2 eV, so levels may lie further from one edge or both than is given, and one just inside the true gap may be missed."], "on DD-RSH-CAM": ["Our DFT code then relaxed the perfect cell and eight of the defect's structures in DD-RSH-CAM, on the same lattice. The perfect cell's atoms hardly moved. The valence-band top is the perfect cell's highest level, moved by DD-RSH-CAM's step from its k-point to the true top, and the gap of 4.1 eV is DD-RSH-CAM's by our DFT code. DD-RSH-CAM's share of exact exchange falls from 100% at short range to 18% at long range, which is the inverse of the crystal's electronic permittivity, and is half way between at 0.4 Å.", "At each structure's end our DFT code searched for a lower electronic state, with the net spin free. The atoms were held in that search, so it can miss a state that is lower only once they have moved. For the states that count it found none more than 0.03 eV lower.", "With r²SCAN, VASP also relaxed the states that are stable or nearly so in a larger supercell, of 128 atoms whose images lie 15.2 Å apart, and corrected them likewise. That changed their energies by −0.07 eV at +2, +0.02 eV at +1, −0.02 eV at 0, +0.05 eV at −1 and +0.05 eV at −2. DD-RSH-CAM wasn't run in that cell, and its energies at those charges are given the same changes. Any other charge takes the change of the nearest one that was repeated.", "As the Fermi level rises through the gap, the defect's charge goes from +2 to +1, then 0. (+2/+1) lies 1.68 eV above the valence-band top and 2.41 eV below the conduction-band bottom. (+1/0) lies 2.60 eV above the valence-band top and 1.49 eV below the conduction-band bottom. No negative state was found to be stable in the gap (though the crossing (0/−1) lies only 0.14 eV inside the conduction band).", "Counting from the valence-band top, the study from r²SCAN's energies, in HSE06's gap of 3.4 eV, has (+2/+1) at 1.32 eV; (+1/0) at 2.09 eV; (0/−1) at 3.12 eV; (−1/−2) at 3.32 eV. That puts (+2/+1) 2.06 eV, (+1/0) 1.29 eV, (0/−1) 0.25 eV and (−1/−2) 0.06 eV below HSE06's conduction-band bottom.", "At a charge of +2, it has 6 S at 2.57 Å and 4 Zn at 2.62 Å. At a charge of +1, with one unpaired electron and 79% of the atoms' spin on one Ru, it has 4 Zn at 2.56 Å and 6 S at 2.55 to 2.86 Å. At a charge of 0, with two unpaired electrons and 83% of the atoms' spin on one Ru, it has 4 Zn at 2.50 Å and 6 S at 2.70 to 2.73 Å.", "At a charge of −2 it can rearrange, but the best such structure that was found misses being stable by 0.16 eV where it comes nearest: it has 3 S at 2.31 to 2.68 Å and 4 Zn at 2.34 to 2.56 Å, and one Zn atom has moved 1.5 Å towards it.", "The defect's own relaxation in DD-RSH-CAM gained 0.11 eV at +4, 0.11 eV at +3, 0.06 eV at +2, 0.04 eV at +1, 0.03 eV at 0, 0.05 eV at −1 and 0.05 eV at −2.", "At a charge of +2 the defect can capture an electron from the conduction-band bottom, which frees 2.41 eV. The atoms then move, by 4.8 amu^½ Å in mass-weighted distance, and give 0.64 eV to phonons, so the emission peaks at 1.77 eV. Of that relaxation, 0.13 eV is the correction for the cell's size, mostly for the ions' polarisation beyond it. The motion and its forces are only those within the cell. By the forces that set off that motion, the phonons' mean energy is 30 meV, and so the Huang–Rhys factor is 21. That makes the band 0.33 eV wide at half its height in the cold, and 0.45 eV at 300 K. The two states' parabolas cross 1.2 eV up, which is the classical barrier to capture without light. Any error in DD-RSH-CAM's gap passes into these energies. Stiff modes rule the phonons' mean energy, so the Huang–Rhys factor is a lower bound. This isn't the light of a transition within Ru's own d or f shells, which wasn't calculated. This hybrid's light, as it's calculated here, wasn't checked against measurement.", "Where Ru has a partly filled d or f shell, its levels are less sure, since its starting structures and spins come from semilocal functionals, and a hybrid too can misplace such a shell."]}, "run_times": ["HSE06 single point, with a search for lower states, in our DFT code, 2 runs (54 to 55 atoms): 117 to 686 s each on 8 vCPUs (AMD EPYC).", "HSE06 relaxation, with a search for lower states, in our DFT code, 9 runs (54 to 55 atoms): 139 to 1,046 s each on 8 vCPUs (AMD EPYC, Intel Xeon).", "HSE06 band edges of the host in our DFT code (2 atoms): 5 s on 16 vCPUs (AMD EPYC).", "DD-RSH-CAM single point, with a search for lower states, in our DFT code, 2 runs (54 to 55 atoms): 439 to 1,026 s each on 8 vCPUs (Intel Xeon).", "DD-RSH-CAM relaxation, with a search for lower states, in our DFT code, 9 runs (54 to 55 atoms): 151 to 1,388 s each on 8 vCPUs (AMD EPYC, Intel Xeon).", "DD-RSH-CAM band edges of the host in our DFT code (2 atoms): 7 s on 16 vCPUs (AMD EPYC).", "HSE06 single point of a reference in our DFT code (2 atoms): 35 s on 8 vCPUs (AMD EPYC).", "r²SCAN single point, with a search for lower states, in our DFT code, 6 runs (54 to 55 atoms): 45 to 97 s each on 8 vCPUs (AMD EPYC, Intel Xeon).", "r²SCAN single point of a reference in our DFT code (2 atoms): 6 s on 8 vCPUs (AMD EPYC).", "G₀W₀ of the host in our DFT code (2 atoms): 6 s on 16 vCPUs (AMD EPYC).", "G₀W₀ of a doped supercell in our DFT code, 2 runs (55 atoms): 51 to 54 s each on 16 vCPUs (AMD EPYC)."]}